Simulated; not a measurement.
{"formula": "BaAgBiTe3", "space_group": "P2_1/m", "property": "band gap", "method": {"name": "HSE06, without phonons or spin–orbit coupling, but for the values that name the coupling", "program": "dft", "known_error": "In our tests on 56 compounds of Tl, Pb or Bi, HSE06 without spin–orbit coupling missed the measured gap by 0.5 eV on average, and was usually too wide."}, "notes": ["HSE06's band edges were sought on its k-mesh, at points where the ground state's bands lie at or near their edges, and where its own levels pointed to a narrower gap. So a place that symmetry doesn't fix is usually taken from those bands, and is only rough.", "The change that spin–orbit coupling makes to the gap is from HSE06 made self-consistent with it.", "The gap with the coupling is the one to compare with measurement.", "In our tests on 16 gaps under 4 eV, HSE06 with the coupling was 0.2 eV narrower than measured on average, and it can be 1 eV narrower in an ionic crystal.", "Coordinates of k are in the reciprocal axes of the conventional cell.", "The remaining notes are on the crystal's structure and ground state.", "The ground state's two gaps alone don't show whether spin–orbit coupling has inverted the bands."], "caution": "Some of these results are doubtful; see the notes after them.", "structure": {"cell": {"a": 9.26, "b": 4.551, "c": 10.009, "beta": 103.71}, "sites": [["Ag", "2e", 0.073, 0.25, 0.0804], ["Ba", "2e", 0.1878, 0.25, 0.7546], ["Bi", "2e", 0.6715, 0.25, 0.6504], ["Te", "2e", 0.1045, 0.25, 0.3783], ["Te", "2e", 0.559, 0.25, 0.3337], ["Te", "2e", 0.7554, 0.25, 0.9745]], "relaxed_in": "r²SCAN+rVV10", "starting_structure": "a calculated one from the Alexandria database"}, "values": {"band_gap_eV": 1.29, "gap_type": "indirect", "valence_top_at": "Γ", "conduction_bottom_at": "zone-boundary point k = (0.5, 0, 0)", "least_direct_gap_eV": 1.39, "least_direct_gap_at": "near k = (0.52, 0, −0.23)", "band_gap_with_spin_orbit_eV": 0.53, "least_direct_gap_with_spin_orbit_eV": 0.62}, "ground_state": {"method": "r²SCAN+rVV10", "program": "dft", "energy_above_hull_meV_per_atom": 4, "band_gap_eV": 0.97, "band_gap_with_spin_orbit_eV": 0.3, "magnetic_order": "none"}, "notes_on_the_results": {"notes": ["In so narrow a gap the coupling may have inverted the bands, which this calculation doesn't check."]}, "run_times": {"this_property": ["HSE06 single point with band energies (12 atoms, 48 k-points, bands at 3 k-points): 37 s on 32 vCPUs (AMD EPYC).", "HSE06 single point with band energies, 2 runs (12 atoms): 12 s (12 k-points, bands at 4 k-points) and 19 s (30 k-points, bands at 3 k-points) on 16 vCPUs (AMD EPYC).", "HSE06+SOC single point with band energies, 2 runs (12 atoms, 30 k-points): 2.3 min (bands at 3 k-points) and 2.6 min (bands at 7 k-points) on 32 vCPUs (AMD EPYC).", "Together these used 3.0 vCPU-hours."]}}